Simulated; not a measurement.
{"formula": "MoN", "space_group": "P6_3/mmc", "property": "electric field gradients and quadrupole couplings", "method": {"name": "r²SCAN", "program": "dft", "known_error": "In our tests on 74 crystals, 83 quadrupole couplings of various elements lay typically 10% from the measured ones, and within 25% four times in five, though small ones can be far off."}, "notes": ["The gradients are for atoms at rest. Vzz is the tensor's principal value of largest size. A coupling is the size of eQVzz/h, for the isotope's tabulated quadrupole moment Q (Stone, IAEA, INDC(NDS)-0833, 2021).", "The remaining notes are on the crystal's structure and ground state.", "A measured crystal that otherwise matches it is reported with a distortion to a lower symmetry, which the calculated one lacks."], "caution": "Some of these results are doubtful; see the notes after them.", "structure": {"cell": {"a": 2.847, "c": 5.673}, "sites": [["Mo", "2a", 0, 0, 0], ["N", "2c", "1/3", "2/3", 0.25]], "relaxed_in": "r²SCAN", "starting_structure": "a calculated one from the Materials Project"}, "values": {"sites": {"Mo": {"Vzz_1e21_V_per_m2": -0.95, "asymmetry": 0.0, "isotope": "95Mo", "quadrupole_coupling_size_MHz": 0.505, "highest_NQR_line_MHz": 0.152}, "N": {"Vzz_1e21_V_per_m2": 1.21, "asymmetry": 0.0, "Vzz_axis": "along c", "isotope": "14N", "quadrupole_coupling_size_MHz": 0.598, "highest_NQR_line_MHz": 0.449}}}, "ground_state": {"method": "r²SCAN", "program": "dft", "energy_above_hull_meV_per_atom": 60, "magnetic_order": "none"}, "notes_on_the_results": {"notes": ["By Löwdin's projections, N's p orbital along the axis of Vzz holds 1.37 electrons, and the two across it 1.39 each on average. These counts move charge from anions to cations, so they compare only between sites with like neighbours, and to about 0.03 electron. So small an imbalance says little about the gradient.", "At Mo, a coarser mesh of k-points may change the gradient by up to a quarter, or by 0.04 × 10²¹ V/m² where it is small.", "The remaining notes are on the crystal's structure and ground state.", "Another structure of this formula, a measured one (COD 1532798) in space group P6_3mc, lies 27 meV per atom below the crystal."]}, "run_times": {"this_property": ["r²SCAN single point with electric field gradients (4 atoms, 30,420 k-points): 11 s on 16 vCPUs (AMD EPYC).", "r²SCAN single point with electric field gradients (4 atoms, 12,615 k-points): 10 s on 4 vCPUs (Intel Xeon).", "r²SCAN single point (4 atoms, 6,348 k-points): 22 s on 4 vCPUs (Intel Xeon).", "Together these used 5.1 vCPU-minutes."]}}